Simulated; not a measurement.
{"formula": "W2Mo6Cr", "space_group": "P-3m1", "property": "magnetic moments under pressure", "method": {"name": "r²SCAN, from cells of slightly less and more volume with the shape and atoms relaxed, at 0 K", "program": "dft", "known_error": "In our tests of r²SCAN on three strongly magnetic metals, the net moment's fall with pressure was within 12% of the measured one in two of them, but three times too small in YFe₂, and in 29 crystals whose d ln m/d ln V was 1 or more, another meta-GGA found no magnetic order in half, and typically differed by a factor of two in the rest."}, "notes": ["The values leave out spin–orbit coupling.", "The remaining notes are on the crystal's structure and ground state.", "r²SCAN puts the magnetic metals Cr, Fe and Co too low in energy beside many of their compounds, so one that has been made can seem unstable, most of all where that element is among its competing phases.", "r²SCAN can give a metal moments that are too large, or that the real one lacks, and can choose the wrong order."], "structure": {"cell": {"a": 4.428, "c": 8.135}, "sites": [["W", "2d", "1/3", "2/3", 0.4427], ["Mo", "2c", 0, 0, 0.3306], ["Mo", "2d", "1/3", "2/3", 0.1087], ["Mo", "2d", "1/3", "2/3", 0.7824], ["Cr", "1a", 0, 0, 0]], "relaxed_in": "r²SCAN", "starting_structure": "a calculated one from the Alexandria database"}, "values": {"log_moment_slope_with_log_volume": 9.08, "hydrostatic_bulk_modulus_GPa": 256}, "ground_state": {"method": "r²SCAN", "program": "dft", "energy_above_hull_meV_per_atom": 66, "magnetic_order": "antiferromagnetic"}, "notes_on_the_results": {"notes": ["With 2% less and more volume (steps of 0.02 in ln V), and the shape and atoms relaxed, in the same magnetic order, the pressure changes by +5.37 and −4.88 GPa, which is a bulk modulus of 256 GPa. Each 1% of volume changes a by 0.33% and c by 0.34%.", "The integral of the spin density's size, which is 0.40 μB per atom, changes by −18.57% when squeezed and by +17.74% when stretched, so d ln m/d ln V is 9.08."]}, "run_times": {"this_property": ["r²SCAN relaxation in a fixed cell, 5 runs (18 atoms, 363 k-points, spin-polarised): from 31 s (4 steps) to 45 s (5 steps) on 16 vCPUs (AMD EPYC), summing to 3.3 min."]}}